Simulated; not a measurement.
{"formula": "CaSe", "space_group": "Fm-3m", "property": "the optical frequencies, with the atoms that move in each", "method": {"name": "lattice dynamics at Γ, starting from the crystal as relaxed in HSE06", "program": "our DFT code", "run_in": "HSE06", "as_run": ["Our DFT code calculated the vibrations at Γ by perturbation theory in HSE06, for the relaxed crystal."], "in_general": "The harmonic frequencies at the zone centre of the primitive cell are calculated in the ground state's own method and magnetic order, for a metal or an insulator. They leave out the longitudinal shift, anharmonicity and the rest of the zone, so they can't show that a crystal is stable. Against 15 or more crystals' measurements, r²SCAN's and HSE06's highest frequency was typically 2 or 3% off, more if soft. Our DFT code gives the force constants, or VASP the forces on displaced atoms, from which our own scripts take them. The scripts impose the crystal's symmetry and the acoustic sum rule, and find the modes."}, "notes": ["Our DFT code calculated the vibrations at Γ by perturbation theory in HSE06, for the relaxed crystal."], "structure": {"cell": {"a": 5.946}, "sites": [["Ca", "4a", 0, 0, 0], ["Se", "4b", 0.5, 0.5, 0.5]], "relaxed_in": "HSE06", "starting_structure": "a measured one from the Crystallography Open Database"}, "values": {"lowest_optical_vibration_at_Γ_in_cm⁻¹": 177, "highest_vibration_at_Γ_without_the_longitudinal_shift_in_cm⁻¹": 177}, "notes_on_the_results": {"notes": ["Optical vibrations at Γ in cm⁻¹: 177 (×3). Its kinetic energy is 66% Ca and 34% Se. In a polar crystal these are the transverse frequencies.", "Each element's frequency in cm⁻¹, if one of its atoms moved in every primitive cell, all in step, with the other atoms held, as a root mean square over sites and directions: Ca 144 and Se 102. The root mean square of all the frequencies at Γ, with the three acoustic ones as zero, is 125 cm⁻¹."]}, "run_times": {"this_calculation": ["Our DFT code, HSE06 DFPT Γ-point phonons with their ground state (2 atoms, 6×6×6 k-mesh): 18 s on 16 vCPUs (Intel Xeon)."]}}